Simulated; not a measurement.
{"film": "amorphous In–Ga oxide (In:Ga = 1:2)", "defect": "an oxygen vacancy", "method": "Plane-wave PAW DFT in VASP 6.6.1, with the potentials In_d, Ga_d_GW, Zn, O and H, at 450 eV, in a periodic amorphous cell of about 72 metal atoms, made self-consistent at the one k-point (¼, ¼, ¼). Each run begins with a rough one in PBEsol, which in a charged cell gives a BRMIX warning, as it starts from neutral atoms. Every run is a single point at a structure that r²SCAN relaxed in our DFT code, in a cell that a learned potential had quenched. A defect's structure is a minimum from a search about one site. It needn't be the lowest there, nor its charge the stable one. The cell has one defect for about 100 O, and a uniform background cancels any charge. Its O are matched to the perfect film's by the least movement, which also names any vacant site, and a distance from the defect is from the nearest of that site and its H. The O K edge is the absorption of X-rays by one O's 1s electron, in the dipole approximation, as the mean of three polarisations. The cell is made self-consistent, without spin, with a whole 1s electron or half of one taken from that O and from the cell, in the meta-GGA r²SCAN or LAK. With that density held, the empty levels are found at four special k-points. A line's energy is its level, plus the cost in total energy of the whole hole in the same functional, plus one constant for each method, which puts crystalline ZnO's highest peak at 537.6 eV, the median of seven published spectra, which span 1.1 eV. Lines are Gaussians, 1 eV wide at half height, and there are no vibrations or excitations of a second electron. Everything is for 528 to 548 eV. The edge is where the cross-section first reaches 0.25 Mb, the mean energy is weighted by it, and a peak is a maximum that stands out by 3% of the highest. An initial-state shift is the depth of r²SCAN's 1s level with no hole, less the mean in the perfect cell. For that, the levels of the half of the atoms that lie furthest from the defect are aligned with the perfect cell's. The O is the hydroxyl's, or at a vacancy the one within 4 Å whose level the vacancy changes most, up or down. It's compared with the O at the same site of the perfect film. A film's spectrum would be the mean over all its O. The initial-state shifts aren't corrected for the charged defect's periodic images or background. In, Ga and Zn count as bonded to O within 2.65, 2.35 and 2.5 Å, and to H within 2.45, 2.2 and 2.25, and H to O within 1.3.", "film's_making": "The film is modelled by 8 cubic, periodic and stoichiometric cells of 180 atoms, with no surface and no hydrogen of their own. A learned potential cooled each from a melt, at 10 K/ps from 1,900 to 700 K, at no pressure. r²SCAN relaxed the cells to zero pressure, though a cube keeps a shear stress of about 1 GPa, and aged them: it put a vacancy (neutral, and +2) or a proton at each O, or a hydride beside each metal atom, relaxed, undid that and relaxed again, and kept any form that was over 0.04 eV lower with no O–O or metal–metal bond. A wider search can still find lower ones. A sputtered or ALD film isn't made so, and its structure may differ.", "known_errors": "At three sites in r²SCAN with a whole hole, a 3×3×3 mesh in place of the four k-points changed the cross-section by 1% on average, and moved the edge and peaks by at most 0.1 eV, though a faint peak can come or go. No larger cell was tried, and no second code has repeated a spectrum.", "lab_check": "Six measured peaks of crystalline β-Ga₂O₃, In₂O₃ and Mg(OH)₂ were compared with our nearest ones. On the scale that we had fixed beforehand, from the highest peaks of ZnO and MgO, r²SCAN's with a whole hole were 1.0 eV off on average, or 30% of the peaks' spacing, which misses our bar of 15%. That matched different peaks of MgO, so after seeing the spectra we set the scale here on ZnO alone. On it the miss is 0.5 eV (15%) with a whole hole in either functional, which is no fresh test. Half a hole does as well on the oxides, but gives no separate first peak in the hydroxide. The heights weren't checked, and we found no measured spectrum of a film like these or of a defect.", "series": "O K edges: oxygen vacancies in amorphous In–Ga oxide (In:Ga = 1:2)", "cell": {"name": "cell 2, site 131, from a later search", "atoms_with_no_defect": "In24 Ga48 O108", "side_Å": 13.1, "film's_density_g/cm³": 5.82}, "charge": "+2", "metals_about_the_vacant_site_in_the_perfect_film": "Ga2", "atoms_within_4_Å_of_the_defect_or_described_below,_by_their_numbers_in_this_cell,_xyz_in_Å": "the vacant site: 0.00 0.00 0.00; O 115: -1.14 0.86 0.67; Ga 64: -1.20 0.94 -1.15; O 81: 1.19 -0.09 2.08; O 76: -0.79 -0.31 -2.42; Ga 37: -0.28 -2.60 0.59; Ga 36: 1.88 1.43 1.42; In 5: -0.79 -0.09 2.66; O 100: -1.51 -1.82 1.70; O 108: 2.73 1.10 -0.18; O 130: -0.64 -2.72 -1.18; O 142: -0.39 2.44 -1.80; O 149: 0.82 2.86 0.73; Ga 58: -0.95 2.65 1.26; O 169: 1.37 -2.76 1.30; O 120: -3.03 1.13 -1.31; O 78: 1.86 -1.27 -2.84; Ga 24: 0.63 0.19 -3.59; Ga 40: -1.80 -1.98 -2.71; O 175: -0.93 2.13 3.03; In 21: 3.45 -0.20 -1.81; In 10: 1.61 3.03 -2.02", "O": "atom 149", "is": "the most changed O within 4 Å", "neighbours_(and_how_many_O_each_metal_has)": "Ga at 1.86 Å (4 O), Ga at 1.87 Å (5 O), Ga at 1.91 Å (4 O)", "from_the_defect_Å": 3.06, "in_the_perfect_film": "Ga at 1.87 Å (4 O), Ga at 1.91 Å (4 O), Ga at 1.93 Å (4 O)", "moved_from_there_Å": 0.35, "initial-state_shift_in_r²SCAN_eV": 0.35, "of_which_the_change_from_the_perfect_film_eV": -0.34, "absorption_in_the_perfect_film": {"cross-section_in_Mb_at_every_0.5_eV_from_528_eV": {"r²SCAN, whole hole": "0.00 0.00 0.00 0.00 0.00 0.00 0.00 0.00 0.02 0.08 0.22 0.53 0.96 1.33 1.41 1.30 1.07 0.75 0.64 0.73 0.86 0.91 0.80 0.65 0.57 0.57 0.54 0.46 0.44 0.40 0.36 0.35 0.35 0.34 0.32 0.30 0.32 0.33 0.31 0.31 0.32", "r²SCAN, half a hole": "0.00 0.00 0.00 0.00 0.00 0.00 0.00 0.01 0.04 0.10 0.22 0.40 0.60 0.83 1.20 1.49 1.33 0.98 0.86 0.93 1.07 1.15 1.02 0.82 0.77 0.79 0.73 0.68 0.62 0.54 0.48 0.44 0.43 0.40 0.36 0.37 0.39 0.37 0.36 0.35 0.35", "LAK, whole hole": "0.00 0.00 0.00 0.00 0.00 0.00 0.00 0.01 0.03 0.09 0.23 0.54 0.97 1.31 1.35 1.24 1.04 0.75 0.64 0.71 0.81 0.86 0.77 0.64 0.55 0.54 0.53 0.45 0.42 0.40 0.37 0.36 0.36 0.34 0.31 0.29 0.30 0.31 0.30 0.29 0.30"}, "peaks_in_eV_(and_Mb)": {"r²SCAN, whole hole": "534.9 (1.42), 538.4 (0.91)", "r²SCAN, half a hole": "535.6 (1.49), 538.4 (1.15)", "LAK, whole hole": "534.8 (1.37), 538.4 (0.86)"}, "edge_eV": {"r²SCAN, whole hole": 533.06, "r²SCAN, half a hole": 533.11, "LAK, whole hole": 533.05}, "mean_energy_eV": {"r²SCAN, whole hole": 538.67, "r²SCAN, half a hole": 539.13, "LAK, whole hole": 538.65}}, "absorption_with_the_defect": {"cross-section_in_Mb_at_every_0.5_eV_from_528_eV": {"r²SCAN, whole hole": "0.00 0.00 0.00 0.00 0.00 0.00 0.00 0.01 0.03 0.08 0.18 0.39 0.76 1.13 1.25 1.16 1.06 0.95 0.79 0.74 0.80 0.86 0.86 0.78 0.67 0.61 0.61 0.61 0.51 0.42 0.37 0.35 0.36 0.34 0.31 0.33 0.36 0.39 0.39 0.39 0.39", "r²SCAN, half a hole": "0.00 0.00 0.00 0.00 0.00 0.00 0.01 0.02 0.05 0.10 0.19 0.36 0.56 0.74 0.93 1.05 1.12 1.09 0.97 0.94 1.02 1.13 1.10 0.94 0.82 0.81 0.88 0.80 0.66 0.56 0.51 0.49 0.45 0.40 0.39 0.41 0.45 0.46 0.45 0.45 0.45", "LAK, whole hole": "0.00 0.00 0.00 0.00 0.00 0.00 0.00 0.01 0.03 0.08 0.18 0.39 0.75 1.11 1.24 1.12 1.02 0.93 0.78 0.72 0.76 0.81 0.80 0.75 0.65 0.58 0.58 0.59 0.50 0.42 0.37 0.35 0.36 0.34 0.31 0.32 0.36 0.39 0.37 0.37 0.38"}, "peaks_in_eV_(and_Mb)": {"r²SCAN, whole hole": "534.9 (1.26), 538.7 (0.87)", "r²SCAN, half a hole": "536.1 (1.13), 538.6 (1.14), 541.0 (0.88)", "LAK, whole hole": "534.9 (1.24), 538.6 (0.81)"}, "edge_eV": {"r²SCAN, whole hole": 533.22, "r²SCAN, half a hole": 533.21, "LAK, whole hole": 533.2}, "mean_energy_eV": {"r²SCAN, whole hole": 539.04, "r²SCAN, half a hole": 539.52, "LAK, whole hole": 539.04}}, "change_from_the_perfect_film_eV": {"edge": {"r²SCAN, whole hole": 0.16, "r²SCAN, half a hole": 0.1, "LAK, whole hole": 0.16}, "mean energy": {"r²SCAN, whole hole": 0.37, "r²SCAN, half a hole": 0.39, "LAK, whole hole": 0.39}}, "run_times": ["r²SCAN ground state, with core levels and field gradients, in VASP, 2 runs (179 to 180 atoms): 584 to 780 s each on 16 vCPUs (AMD EPYC).", "r²SCAN single point with a core hole, and its absorption at that density, in VASP, 2 runs (179 to 180 atoms): 2,109 to 3,219 s each on 16 vCPUs (AMD EPYC, Intel Xeon).", "r²SCAN single point with half a core hole, and its absorption at that density, in VASP, 2 runs (179 to 180 atoms): 2,301 to 3,150 s each on 16 vCPUs (AMD EPYC, Intel Xeon).", "LAK single point with a core hole, and its absorption at that density, in VASP, 2 runs (179 to 180 atoms): 2,615 to 2,646 s each on 16 vCPUs (Intel Xeon).", "LAK ground state, with core levels and field gradients, in VASP, 2 runs (179 to 180 atoms): 413 to 977 s each on 16 vCPUs (AMD EPYC)."]}